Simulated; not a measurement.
{"formula": "NdAlO3", "space_group": "R-3c", "property": "the electronic and static permittivities, Born charges and optical vibrations at Γ", "method": {"name": "the dielectric response, starting from the crystal as relaxed in PBE", "program": "our DFT code", "run_in": "PBE", "as_run": ["Our DFT code calculated the response to a field and the vibrations at Γ by perturbation theory in PBE, for the relaxed crystal."], "by_quantity": ["birefringence: PBE, of the electrons alone, at long wavelengths; in size", "refractive index: PBE, of the electrons alone, at long wavelengths"], "in_general": "Perturbation theory gives the electronic permittivity and, except in most magnets, the Born charges. Where it can't take the ground state's functional, another stands in. Harmonic vibrations give the ions' part. Against measurements, r²SCAN's electronic permittivity was typically 5% off (HSE06's 2%), at worst 31% high or 66% low, and the top frequency 3%. Across 120 crystals, r²SCAN's static permittivity was typically 4% off below 20, and 21% above. Our DFT code gives the electrons' response and force constants. A repeat uses VASP. Our own scripts take slopes where runs give only forces or Berry phases, impose symmetry and sum rules, find the modes, and apply Gonze and Lee's formulas.", "caveats": ["Our PAW files hold the 4f electrons of Nd in the core, as those of a trivalent ion, so its 4f moments and levels are left out unless a method treats that shell by name."]}, "notes": ["Our DFT code calculated the response to a field and the vibrations at Γ by perturbation theory in PBE, for the relaxed crystal."], "values": {"electronic_permittivity": 4.56, "static_permittivity": 27.3, "refractive_index": 2.135, "birefringence": 0.032, "lowest_optical_vibration_at_Γ_in_cm⁻¹": 46, "highest_vibration_at_Γ_without_the_longitudinal_shift_in_cm⁻¹": 731, "highest_vibration_at_Γ_with_the_longitudinal_shift_in_cm⁻¹": 731}, "structure": {"cell": {"a": 5.385, "c": 13.011}, "sites": [["Nd", "6a", 0, 0, 0.25], ["Al", "6b", 0, 0, 0], ["O", "18e", 0.4467, 0, 0.25]], "relaxed_in": "PBE", "starting_structure": "a calculated one from the Materials Project"}, "notes_on_the_results": {"notes": ["Electronic permittivity ε∞, with the ions held: 4.60 in the plane of a and b and 4.47 along c, with a mean of 4.56. Well below the gap and above the vibrations, the mean gives a refractive index of 2.135, and the birefringence is 0.032, with the lower index for a field along c.", "Born charges in e, as means over directions: Nd +4.21, Al +2.97, O −2.39.", "Static permittivity, with the ions free and the cell held: 21.6 in the plane of a and b and 38.6 along c, with a mean of 27.3. Of the 22.7 that the ions add to the mean, 9.96 comes from the vibration at 130 cm⁻¹ (kinetic energy 56% O, 33% Nd and 11% Al), 7.51 from that at 188 cm⁻¹ (56% O, 29% Nd and 14% Al) and 3.47 from that at 413 cm⁻¹ (60% Al and 39% O). The polar vibrations' mean frequency, weighted by what each adds and taken over inverse squares, is 165 cm⁻¹.", "Optical vibrations at Γ, without the longitudinal shift, run from 46 to 731 cm⁻¹, and number 27. The lowest one's kinetic energy is 79% O and 21% Nd, and the highest one's 100% O. With the field that a long polar wave brings, the polar vibrations reach 712 cm⁻¹ at most, so the highest frequency is still the 731 of one that isn't polar."]}, "run_times": {"this_calculation": ["Our DFT code, PBE DFPT Γ-point phonons, permittivity and Born charges with their ground state (10 atoms, 108 k-points, 144-point k-mesh for the field's response in a reduced basis): 87 s on 4 vCPUs (AMD EPYC)."]}}